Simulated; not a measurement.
{"formula": "K2FeGe3Se8", "space_group": "P2_1", "property": "relaxed structure and ground state", "method": {"name": "optB86b-vdW", "program": "VASP 6.6.1", "in_general": "The crystal is relaxed with density functional theory in VASP, a plane-wave PAW code, using optB86b-vdW, a nonlocal van der Waals functional, with spin. DFT starts from a learned potential's guess (PET-MAD or PET-OMat) where that lies near the starting structure, and from the starting structure too where the guess goes far. A few collinear magnetic orders are tried wherever a moment survives, and the relaxation keeps the starting symmetry unless such an order lowers it. All this is at 0 K, for perfectly ordered crystals, without zero-point energy, spin–orbit coupling or a Hubbard U. VASP gives the energies, forces and stresses, and our own optimiser moves the atoms and the cell, with the stress corrected for the finite cutoff.", "caveats": ["This functional's exchange is a GGA's, which makes a magnetic insulator's gap far too narrow, or closes it. In our test rev-vdW-DF2 gave NiCl₂ 1.0 eV, where HSE06 gave 4.2.", "The ground state's runs didn't search the filling of the open d or f shell, so a state of lower energy, perhaps with a gap, may have been missed."]}, "notes": ["This functional's exchange is a GGA's, which makes a magnetic insulator's gap far too narrow, or closes it. In our test rev-vdW-DF2 gave NiCl₂ 1.0 eV, where HSE06 gave 4.2."], "values": {"volume_Å3_per_atom": 28.09, "density_g_per_cm3": 4.15, "band_gap_eV": 0.0, "magnetic_order": "antiferromagnetic", "net_spin_moment_μB_per_formula_unit": 0.0, "largest_atomic_spin_moment_μB": 3.08}, "structure": {"cell": {"a": 7.407, "b": 12.16, "c": 17.578, "beta": 96.5}, "sites": [["K", "2a", 0.2213, 0, 0.0797], ["K", "2a", 0.24, 0.6336, 0.5782], ["K", "2a", 0.2511, 0.6816, 0.2061], ["K", "2a", 0.2556, 0.959, 0.6972], ["Fe", "2a", 0.0089, 0.3201, 0.0897], ["Fe", "2a", 0.4533, 0.8245, 0.3917], ["Ge", "2a", 0.0355, 0.3028, 0.5971], ["Ge", "2a", 0.2483, 0.27, 0.9262], ["Ge", "2a", 0.2671, 0.2466, 0.2649], ["Ge", "2a", 0.2679, 0.3671, 0.4278], ["Ge", "2a", 0.3075, 0.3925, 0.769], ["Ge", "2a", 0.4803, 0.8366, 0.8934], ["Se", "2a", 0.0192, 0.9032, 0.5257], ["Se", "2a", 0.0198, 0.1756, 0.185], ["Se", "2a", 0.0403, 0.7303, 0.0351], ["Se", "2a", 0.0446, 0.4562, 0.6877], ["Se", "2a", 0.2211, 0.6879, 0.3943], ["Se", "2a", 0.2198, 0.9524, 0.8921], ["Se", "2a", 0.2298, 0.4392, 0.2976], ["Se", "2a", 0.2518, 0.4469, 0.0961], ["Se", "2a", 0.2687, 0.1986, 0.7978], ["Se", "2a", 0.2909, 0.4623, 0.8976], ["Se", "2a", 0.2927, 0.1749, 0.3949], ["Se", "2a", 0.3064, 0.1962, 0.6], ["Se", "2a", 0.4055, 0.9297, 0.2722], ["Se", "2a", 0.4363, 0.7208, 0.7769], ["Se", "2a", 0.4789, 0.9477, 0.5016], ["Se", "2a", 0.5037, 0.1959, 0.0064]], "relaxed_in": "optB86b-vdW", "starting_structure": "a calculated one from the Materials Project", "before_relaxation": {"space_group": "P2_1", "cell": {"a": 7.582, "b": 12.625, "c": 17.846, "beta": 95.96}, "sites": [["K", "2a", 0.2229, 0, 0.0796], ["K", "2a", 0.2371, 0.6272, 0.5769], ["K", "2a", 0.2416, 0.6771, 0.2055], ["K", "2a", 0.258, 0.961, 0.6949], ["Fe", "2a", 0.0072, 0.3177, 0.0915], ["Fe", "2a", 0.4475, 0.8212, 0.3933], ["Ge", "2a", 0.0466, 0.2978, 0.5969], ["Ge", "2a", 0.2521, 0.2724, 0.9267], ["Ge", "2a", 0.2663, 0.2475, 0.2649], ["Ge", "2a", 0.2718, 0.3609, 0.4273], ["Ge", "2a", 0.3112, 0.3852, 0.7688], ["Ge", "2a", 0.4876, 0.8374, 0.8935], ["Se", "2a", 0.0084, 0.8927, 0.5247], ["Se", "2a", 0.0278, 0.1772, 0.1863], ["Se", "2a", 0.0289, 0.7333, 0.034], ["Se", "2a", 0.0569, 0.4449, 0.6875], ["Se", "2a", 0.2132, 0.6924, 0.3937], ["Se", "2a", 0.2235, 0.943, 0.8922], ["Se", "2a", 0.2246, 0.4322, 0.2998], ["Se", "2a", 0.2452, 0.4403, 0.0973], ["Se", "2a", 0.2774, 0.1991, 0.8014], ["Se", "2a", 0.2897, 0.4571, 0.894], ["Se", "2a", 0.2993, 0.1762, 0.3925], ["Se", "2a", 0.3161, 0.1976, 0.6], ["Se", "2a", 0.4106, 0.922, 0.2736], ["Se", "2a", 0.4441, 0.7281, 0.7779], ["Se", "2a", 0.4829, 0.9402, 0.5033], ["Se", "2a", 0.4987, 0.2022, 0.0069]]}}, "notes_on_the_results": {"notes": ["Relaxed K₂FeGe₃Se₈: space group P2_1, 56 atoms in the primitive cell, 28.09 Å³ per atom, 4.15 g/cm³", "Neighbours: K1 has 8 Se at 3.29 to 3.89 Å [1 more Se at 4.31 Å]. K2 has 8 Se at 3.29 to 4.06 Å and 1 Ge at 4.06 Å [1 more Se at 4.29 Å]. K3 has 7 Se at 3.28 to 3.85 Å and 1 Fe at 3.85 Å [2 more Se at 4.34 to 4.46 Å]. K4 has 8 Se at 3.38 to 3.98 Å and 1 Ge at 3.95 Å [2 more Se at 4.61 to 4.64 Å]. Fe1 and Fe2 have 4 Se at 2.36 to 2.45 Å [FeSe₄ tetrahedron, angles 95 to 118°]. Ge1, Ge2, Ge3, Ge4, Ge5 and Ge6 have 4 Se at 2.34 to 2.48 Å [GeSe₄ tetrahedron, angles 97 to 117°]. Se1, Se7 and Se9 have 2 Ge at 2.40 to 2.47 Å (82 to 98° apart) and 3 K at 3.37 to 3.85 Å. Se2, Se8 and Se12 have 1 Ge at 2.34 to 2.38 Å, 1 Fe at 2.36 to 2.42 Å (Ge–Se–Fe 96 to 106°) and 1 K at 3.29 to 3.45 Å. Se3 has 1 Ge at 2.36 Å, 1 Fe at 2.44 Å (Ge–Se–Fe 97°) and 3 K (1 at 3.28, 1 at 3.60 and 1 at 3.85 Å). Se4 and Se16 have 2 Ge at 2.40 to 2.45 Å (96 to 98° apart) and 1 K at 3.33 to 3.51 Å. Se5, Se6 and Se13 have 1 Ge at 2.37 to 2.39 Å, 1 Fe at 2.38 to 2.45 Å (Ge–Se–Fe 97 to 101°) and 2 K at 3.29 to 3.61 Å. Se10 and Se14 have 2 Ge at 2.41 to 2.48 Å (83 to 98° apart) and 2 K at 3.42 to 3.89 Å. Se11 has 2 Ge at 2.42 and 2.43 Å (83° apart) and 2 K at 3.48 and 4.06 Å. Se15 has 1 Ge at 2.34 Å, 1 Fe at 2.43 Å (Ge–Se–Fe 99°) and 2 K at 3.48 and 3.98 Å. The shortest Ge–Ge distance is 3.21 Å and Fe–Ge 3.55 Å.", "DFT ends in this structure both from the starting structure and from a learned potential's guess.", "Elemental Fe couldn't be calculated in optB86b-vdW, so there is no formation energy.", "Magnetism: undecided, since a doubled cell would be over our limit of 80 atoms, and so spins that are one cell apart couldn't be opposed, as in Fe–Fe pairs at 7.41 Å. The results here are for the lowest order that was found without doubling the cell, which is antiferromagnetic, with no net moment. Spins are opposed in all of the Fe1–Fe1 pairs at 6.84 Å and in all of the Fe2–Fe2 pairs at 7.17 Å. The spins form alternating (110) layers, 2.9 to 3.4 Å apart. The moments within atomic spheres, whose radii are about 0.4 of each atom's shortest bond and so grow with it, are Fe1 ±3.08, Fe2 ±3.08, Se2 ±0.06, Se3 ±0.06, Se5 ±0.06, Se6 ±0.06, Se8 ±0.07, Se12 ±0.07, Se13 ±0.06, Se15 ±0.06 μB. With these spins parallel, the net moment is 4.00 μB per formula unit, which counts the spin outside the spheres too.", "This is the lowest state found from five collinear starts. On the structure relaxed from parallel spins, rougher runs with fewer k-points give the states these energies in meV per Fe, by the share of pairs that are opposed: this order (all of Fe1–Fe1 at 6.84 Å and none of Fe1–Fe2 at 8.45 Å), −7.0; none of Fe1–Fe1 at 6.84 Å and all of Fe1–Fe2 at 8.45 Å, −6.3; all of Fe1–Fe1 at 6.84 Å and all of Fe1–Fe2 at 8.45 Å, −4.9; parallel, 0. With the full k-points, and relaxed only where that promised a gain, this state lies 6.5 meV per Fe below parallel spins. Relaxing this order promised next to no gain, so its structure is the one to which the parallel start relaxed. The list leaves out the state without moments, which lies at +1316.", "Band gap (optB86b-vdW): none, or under 0.05 eV, as the valence and conduction bands touch or nearly do. They are at most 0.03 eV apart, and the search goes no further. The density of states at the Fermi level, averaged over about 0.1 eV, is 0.13 per eV per atom."]}, "run_times": {"this_calculation": ["The learned potential PET-OMat, first guess at the structure, which DFT may not use (56 atoms): 21 s on 4 vCPUs (AMD EPYC).", "VASP, optB86b-vdW single point, 11 runs (56 atoms): from 15 min (4 k-points, spin-polarised, light settings) to 2.7 h (20 k-points, spin-polarised, light settings) on 32 vCPUs, summing to 13 h.", "The learned potential PET-OMat, finite-difference Hessian to precondition DFT's relaxation, 3 runs (56 atoms): 28 to 29 s each on 4 vCPUs, summing to 85 s.", "VASP, optB86b-vdW relaxation, 3 runs (56 atoms, spin-polarised): from 4.1 h (6 k-points, 7 steps) to 6.2 h (16 k-points, 8 steps) on 32 vCPUs, summing to 16 h.", "VASP, optB86b-vdW single point with band energies (56 atoms, 36 k-points, bands at 108 k-points, spin-polarised): 6.0 h on 32 vCPUs (AMD EPYC).", "Together these used 1096 vCPU-hours."]}}